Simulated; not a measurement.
{"material": "amorphous SiO₂/largely crystalline HfO₂ with an oxide layer of 50% Ag and 50% Tl", "family": "dipole layers between amorphous silica and largely crystalline hafnia", "design": {"dopant": "Ag", "codopant": "Tl", "share": 50}, "added_cations_1e14_per_cm2": {"Ag": 3.63, "Tl": 3.63}, "method": "Learned potentials made this structure. NEP89 quenched the two films, and PET-MAD relaxed them, and then, with every mass set to 25 u, melted the middle of the stack at 5000 K, held it at 3200 K for 4.5 ps, cooled it to 1400 K in 9 ps and then to 100 K, and relaxed it. r²SCAN at 500 eV (PAW, Γ point, dipole correction) then relaxed it for up to 12 steps, towards 0.12 eV/Å. Atoms tagged 0 stayed where the potentials put them, and those tagged 2 moved as one body. The undoped stacks' and crystalline oxides' values were calculated beforehand in the DFT code, with the same PAW files. A threshold shift is the vacuum step of a blank, which is the same stack with a layer of HfO₂, less this stack's.", "check_against_measurements": "This method missed its check: for six elements, differences between mean shifts were 0.32 V off, where 0.25 was allowed and predicting no change gives 0.44. That supports a large change's direction, and not its size. The other quantities are unchecked. No measured shift was compared for Ag. No measured shift was compared for Tl.", "limits": "There is no silicon channel, gate metal or fixed charge, and the layer was put at the interface by hand. The potentials have no explicit long-range electrostatics. PET-MAD's energies favour large dipoles more than r²SCAN's do, so it probably exaggerates differences between layers. The slab's free faces can set its gap. The melt's height is fixed by an assumed volume for each oxide, which the added thickness mostly repeats.", "note": "This is one small glass. Its step scatters from glass to glass by 0.6 to 1.2 V, depending on the layer, so only the mean of many is a prediction. A state's shares are as the DFT code divides it among the atoms, and another division would give other shares.", "zero_of_the_shifts": "The blank only adds HfO₂ to HfO₂, which should shift nothing, yet its vacuum step lies 0.26 ± 0.05 V from that of the stack with no layer, for an unknown cause. So the zero of these shifts is unsure by about that much, and those from the blank were mostly more negative than the measured ones.", "threshold_shift_of_all_cells_V": {"mean": -0.949, "standard_error": 0.081, "cells": 123, "mean_from_the_stack_with_no_layer": -0.672}, "r2SCAN": {"vacuum_step_hafnia_less_silica_eV": 0.257, "slab_gap_eV": 1.929, "highest_filled_state_shares": {"O": 0.51, "Si": 0.0, "Hf": 0.03, "Tl": 0.15, "Ag": 0.31}, "lowest_empty_state_shares": {"O": 0.44, "Si": 0.07, "Hf": 0.0, "Tl": 0.0, "Ag": 0.49}, "threshold_shift_V": -1.005, "largest_force_left_eV_per_angstrom": 0.078, "dopants": {"Ag": {"effective_coordination_number": 3.29, "oxygen_bond_angstrom": 2.316, "share_of_its_oxygens_on_Si": 0.43, "share_of_its_oxygens_on_Hf": 0.57}, "Tl": {"effective_coordination_number": 3.31, "oxygen_bond_angstrom": 2.639, "share_of_its_oxygens_on_Si": 0.17, "share_of_its_oxygens_on_Hf": 0.83}}, "Si_O_Si_bridges": 48, "oxygens_on_one_Si": 1, "O_O_bonds": 0}, "structure_from_the_learned_potentials": {"cell_angstrom": [10.5, 10.5, 29.0], "elements": "O Si Si O Si Si O O O O O O O O Si Si O Si O O Si O Si O O O O O O O O O Si Si Si Si O Si O O O O O O O O O Si Si Si O O Si O Si Si Si O O Si O Si O O O O O O O O Si O O O O Hf O Hf Hf O O Hf O O Hf O O O O O O O O O Hf O O O O Hf Hf O Hf Hf Hf O O Hf O Hf O O Hf Hf Hf O Hf O Hf Hf O Hf O O O O O O O O O O O O Hf O O Hf O O Hf Hf O O Tl O Tl Ag Tl O O Ag Tl Ag Ag O", "tags": "001111010100100111101010100001111000001110011111100001000101111000001001212112212111211222221112121212211222212222211212111111122121111222211212111111111111", "positions_angstrom": [[3.792, 8.636, 7.761], [7.759, 6.128, 6.028], [9.619, 1.267, 9.591], [5.547, 9.383, 12.353], [10.499, 8.774, 9.054], [2.104, 9.46, 11.158], [2.529, 9.743, 5.832], [4.066, 5.237, 9.954], [0.84, 8.974, 7.635], [9.658, 7.372, 9.063], [9.82, 1.981, 8.164], [0.315, 0.647, 6.144], [1.075, 8.614, 10.256], [5.934, 2.507, 5.738], [5.158, 8.145, 8.502], [5.915, 0.412, 11.865], [8.028, 3.478, 12.185], [3.203, 1.113, 9.171], [4.6, 1.391, 12.126], [5.305, 6.587, 8.12], [0.786, 1.405, 12.062], [7.894, 6.068, 7.639], [5.017, 5.199, 11.308], [7.062, 10.428, 5.692], [6.273, 2.989, 9.87], [6.581, 5.103, 5.58], [7.075, 1.338, 7.89], [5.059, 8.904, 5.455], [7.426, 7.683, 5.619], [5.05, 8.301, 10.076], [3.109, 8.471, 11.939], [6.207, 0.376, 10.276], [7.621, 3.734, 10.59], [0.003, 4.905, 6.167], [1.467, 10.311, 6.917], [2.9, 5.617, 5.961], [6.392, 8.9, 7.76], [5.436, 4.038, 6.045], [4.233, 3.982, 12.108], [4.902, 6.638, 12.1], [9.904, 1.631, 12.85], [0.161, 3.307, 6.014], [8.515, 2.015, 5.841], [6.574, 5.049, 11.003], [1.285, 10.36, 12.233], [0.495, 1.607, 10.454], [3.078, 2.477, 10.119], [8.319, 2.143, 13.06], [6.11, 1.552, 9.153], [7.073, 1.446, 6.272], [10.377, 5.223, 7.766], [4.625, 1.343, 8.469], [3.629, 8.592, 6.125], [8.751, 4.735, 9.736], [6.535, 8.962, 6.121], [9.963, 1.967, 6.544], [4.356, 5.309, 8.385], [2.074, 2.344, 12.468], [9.2, 5.596, 5.446], [3.529, 2.569, 11.738], [3.046, 10.387, 10.208], [4.688, 8.177, 11.648], [9.602, 10.127, 9.365], [1.372, 5.433, 5.493], [4.016, 4.548, 5.374], [2.956, 5.472, 7.587], [5.168, 4.098, 7.661], [2.117, 0.875, 7.991], [7.214, 0.95, 12.672], [3.246, 7.139, 5.554], [9.157, 5.873, 8.619], [8.146, 2.416, 14.63], [4.272, 7.497, 23.626], [2.646, 3.922, 18.065], [0.775, 10.311, 23.581], [6.015, 0.078, 19.449], [6.169, 4.02, 18.006], [0.774, 3.691, 22.091], [4.275, 8.943, 22.104], [9.21, 4.012, 17.857], [6.027, 5.106, 21.609], [2.443, 5.29, 19.491], [4.213, 6.486, 19.822], [2.621, 9.218, 17.986], [4.274, 3.69, 22.093], [4.13, 3.222, 16.179], [2.736, 6.552, 17.714], [6.026, 10.356, 21.619], [0.774, 5.056, 23.566], [7.772, 10.31, 23.58], [7.776, 5.058, 23.566], [2.525, 5.105, 21.61], [7.765, 3.935, 20.011], [5.854, 6.708, 17.904], [2.407, 0.016, 19.561], [7.772, 2.253, 23.622], [0.708, 8.148, 16.011], [7.772, 7.497, 23.624], [4.037, 1.186, 19.241], [6.023, 6.353, 23.196], [7.578, 7.965, 18.002], [4.272, 2.251, 23.624], [0.774, 8.944, 22.106], [2.898, 4.878, 16.174], [7.802, 2.596, 18.354], [2.525, 2.576, 21.809], [9.524, 7.83, 21.814], [7.774, 8.944, 22.105], [9.523, 10.356, 21.624], [6.071, 5.376, 19.491], [6.023, 7.83, 21.813], [2.524, 10.357, 21.622], [9.523, 6.351, 23.196], [9.522, 1.109, 23.205], [2.524, 6.352, 23.196], [0.813, 9.121, 19.959], [9.558, 5.085, 19.474], [0.774, 2.253, 23.621], [9.482, 0.018, 19.398], [6.024, 1.105, 23.203], [3.98, 6.121, 15.107], [0.916, 8.062, 17.953], [7.757, 1.24, 19.855], [4.321, 9.205, 19.995], [0.792, 4.052, 20.035], [8.031, 7.574, 16.189], [9.062, 1.134, 17.701], [9.523, 2.578, 21.81], [4.278, 10.309, 23.578], [5.893, 9.232, 17.918], [4.275, 5.056, 23.566], [7.965, 6.417, 19.299], [0.59, 6.385, 19.046], [0.801, 1.065, 19.196], [4.27, 7.895, 18.392], [9.525, 5.105, 21.608], [6.022, 2.577, 21.81], [7.773, 3.692, 22.092], [2.525, 7.831, 21.814], [4.371, 3.967, 19.929], [4.484, 2.861, 18.146], [2.524, 1.107, 23.204], [7.672, 9.23, 19.869], [0.774, 7.497, 23.625], [9.739, 6.699, 14.674], [9.541, 8.933, 18.07], [9.344, 10.145, 15.599], [2.505, 7.629, 14.977], [6.353, 5.612, 15.24], [1.137, 4.563, 15.538], [6.104, 1.501, 17.855], [0.654, 2.68, 17.589], [5.694, 1.346, 15.251], [1.216, 3.709, 9.11], [9.861, 3.542, 15.239], [8.446, 2.081, 10.264]]}, "structure_after_r2SCAN": {"cell_angstrom": [10.5, 10.5, 29.0], "elements": "O Si Si O Si Si O O O O O O O O Si Si O Si O O Si O Si O O O O O O O O O Si Si Si Si O Si O O O O O O O O O Si Si Si O O Si O Si Si Si O O Si O Si O O O O O O O O Si O O O O Hf O Hf Hf O O Hf O O Hf O O O O O O O O O Hf O O O O Hf Hf O Hf Hf Hf O O Hf O Hf O O Hf Hf Hf O Hf O Hf Hf O Hf O O O O O O O O O O O O Hf O O Hf O O Hf Hf O O Tl O Tl Ag Tl O O Ag Tl Ag Ag O", "tags": "001111010100100111101010100001111000001110011111100001000101111000001001212112212111211222221112121212211222212222211212111111122121111222211212111111111111", "positions_angstrom": [[3.792, 8.636, 7.761], [7.759, 6.128, 6.028], [9.611, 1.266, 9.592], [5.547, 9.391, 12.349], [10.496, 8.779, 9.054], [2.102, 9.467, 11.155], [2.529, 9.743, 5.832], [4.068, 5.236, 9.952], [0.84, 8.974, 7.635], [9.656, 7.377, 9.052], [9.82, 1.981, 8.164], [0.315, 0.647, 6.144], [1.069, 8.621, 10.254], [5.934, 2.507, 5.738], [5.158, 8.145, 8.502], [5.911, 0.424, 11.876], [8.039, 3.469, 12.182], [3.201, 1.119, 9.174], [4.584, 1.39, 12.111], [5.305, 6.587, 8.12], [0.771, 1.408, 12.071], [7.894, 6.068, 7.639], [5.014, 5.202, 11.314], [7.062, 10.428, 5.692], [6.278, 3.0, 9.853], [6.581, 5.103, 5.58], [7.075, 1.338, 7.89], [5.059, 8.904, 5.455], [7.426, 7.683, 5.619], [5.059, 8.309, 10.072], [3.111, 8.475, 11.916], [6.205, 0.386, 10.282], [7.622, 3.732, 10.6], [0.003, 4.905, 6.167], [1.467, 10.311, 6.917], [2.9, 5.617, 5.961], [6.392, 8.9, 7.76], [5.436, 4.038, 6.045], [4.222, 3.985, 12.102], [4.901, 6.647, 12.086], [9.888, 1.625, 12.846], [0.161, 3.307, 6.014], [8.515, 2.015, 5.841], [6.57, 5.043, 11.006], [1.284, 10.368, 12.226], [0.483, 1.606, 10.456], [3.072, 2.481, 10.116], [8.31, 2.152, 13.094], [6.111, 1.556, 9.159], [7.073, 1.446, 6.272], [10.377, 5.223, 7.766], [4.625, 1.343, 8.469], [3.629, 8.592, 6.125], [8.754, 4.742, 9.738], [6.535, 8.962, 6.121], [9.963, 1.967, 6.544], [4.356, 5.309, 8.385], [2.058, 2.357, 12.458], [9.2, 5.596, 5.446], [3.52, 2.572, 11.738], [3.04, 10.388, 10.197], [4.691, 8.186, 11.644], [9.594, 10.128, 9.351], [1.372, 5.433, 5.493], [4.016, 4.548, 5.374], [2.956, 5.472, 7.587], [5.168, 4.098, 7.661], [2.117, 0.875, 7.991], [7.208, 0.966, 12.672], [3.246, 7.139, 5.554], [9.157, 5.873, 8.619], [8.133, 2.427, 14.654], [4.296, 7.451, 23.66], [2.676, 3.861, 18.093], [0.798, 10.265, 23.615], [6.036, 0.014, 19.486], [6.194, 3.955, 18.032], [0.798, 3.645, 22.125], [4.298, 8.897, 22.138], [9.249, 3.939, 17.899], [6.05, 5.06, 21.643], [2.456, 5.224, 19.522], [4.236, 6.429, 19.864], [2.64, 9.15, 18.019], [4.297, 3.644, 22.127], [4.148, 3.121, 16.203], [2.757, 6.488, 17.746], [6.049, 10.31, 21.653], [0.797, 5.01, 23.6], [7.795, 10.264, 23.614], [7.8, 5.012, 23.6], [2.548, 5.059, 21.644], [7.786, 3.879, 20.042], [5.88, 6.641, 17.945], [2.433, -0.047, 19.598], [7.795, 2.207, 23.656], [0.697, 8.056, 16.047], [7.795, 7.451, 23.659], [4.059, 1.124, 19.266], [6.046, 6.307, 23.23], [7.603, 7.908, 18.05], [4.295, 2.205, 23.658], [0.798, 8.898, 22.14], [2.92, 4.793, 16.197], [7.831, 2.53, 18.398], [2.548, 2.53, 21.843], [9.548, 7.784, 21.848], [7.797, 8.898, 22.139], [9.546, 10.31, 21.658], [6.098, 5.31, 19.527], [6.046, 7.784, 21.847], [2.546, 10.311, 21.656], [9.546, 6.305, 23.23], [9.546, 1.063, 23.239], [2.547, 6.306, 23.23], [0.843, 9.052, 19.984], [9.582, 5.025, 19.515], [0.797, 2.207, 23.655], [9.511, -0.043, 19.447], [6.046, 1.059, 23.237], [4.025, 6.042, 15.169], [0.941, 7.995, 17.992], [7.78, 1.181, 19.899], [4.343, 9.153, 20.028], [0.821, 4.002, 20.063], [8.07, 7.524, 16.233], [9.106, 1.069, 17.752], [9.546, 2.532, 21.844], [4.301, 10.263, 23.612], [5.912, 9.17, 17.954], [4.298, 5.01, 23.6], [7.995, 6.353, 19.32], [0.604, 6.317, 19.061], [0.824, 1.014, 19.302], [4.29, 7.824, 18.437], [9.548, 5.059, 21.643], [6.045, 2.531, 21.844], [7.796, 3.646, 22.126], [2.548, 7.785, 21.848], [4.398, 3.907, 19.951], [4.509, 2.795, 18.183], [2.547, 1.061, 23.238], [7.69, 9.17, 19.899], [0.797, 7.451, 23.659], [9.758, 6.611, 14.681], [9.563, 8.872, 18.117], [9.361, 10.002, 15.662], [2.509, 7.522, 15.043], [6.407, 5.537, 15.389], [1.166, 4.572, 15.501], [6.138, 1.431, 17.884], [0.69, 2.575, 17.611], [5.702, 1.256, 15.337], [1.154, 3.736, 9.24], [9.881, 3.517, 15.283], [8.434, 2.086, 10.243]]}, "run_times": ["melt and quench of 2 cells with the learned potential PET-MAD, 64 runs (156 atoms): 1,989 to 6,281 s each on 4 vCPUs (AMD EPYC, Intel Xeon).", "r²SCAN relaxation, 124 runs (156 atoms): 122 to 889 s each on 16 vCPUs (AMD EPYC, Intel Xeon).", "HSE06 single point, 4 runs (156 atoms): 450 to 810 s each on 16 vCPUs (AMD EPYC, Intel Xeon)."]}